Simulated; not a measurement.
{"formula": "BiAlGeO5", "space_group": "C2/c", "property": "effective masses", "method": {"name": "r²SCAN without spin–orbit coupling or phonons, as the bare bands' conductivity masses, averaged over each edge's carriers at 300 K", "program": "The DFT code and BoltzTraP2 26.3.1", "known_error": "Without spin–orbit coupling, masses in compounds of Tl, Pb, Bi, Po or At can be far off, and in our tests on two lead chalcogenides were about four times the measured ones or more."}, "notes": ["A carrier's mass is the harmonic mean over directions.", "The distance to the next band is the least at one k-point, among the states within 0.1 eV of the edge.", "Spin–orbit coupling on its heavy atoms can change the masses markedly.", "Coordinates of k are in the reciprocal axes of the conventional cell.", "The remaining notes are on the crystal's structure and ground state.", "With spin–orbit coupling a gap in r²SCAN is usually too narrow, so it needn't be nearer the real one than the gap without."], "values": {"electron_mass_mₑ": 0.95, "electron_masses_by_direction_mₑ": {"along [101]": 0.51, "across that direction": 1.7}, "electron_density_of_states_mass_mₑ": 1.7, "effective_density_of_conduction_states_at_300_K_per_cm3": 5.7e+19, "conduction_bottom_at": "near k = (0.2, 0, −0.22)", "distance_to_the_next_conduction_band_eV": 1.54, "hole_mass_mₑ": 1.2, "hole_masses_by_direction_mₑ": {"along b": 0.78, "at 14° from the normal to the bc plane": 1.1, "at 14° from c": 5.0}, "hole_density_of_states_mass_mₑ": 1.6, "effective_density_of_valence_states_at_300_K_per_cm3": 5e+19, "valence_top_at": "Γ", "distance_to_the_next_valence_band_eV": 0.26}, "structure": {"cell": {"a": 6.626, "b": 8.868, "c": 6.948, "beta": 112.59}, "sites": [["Bi", "4e", 0, 0.3092, 0.25], ["Al", "4a", 0, 0, 0], ["Ge", "4e", 0, 0.6778, 0.25], ["O", "4e", 0, 0.0676, 0.25], ["O", "8f", 0.1051, 0.205, 0.6029], ["O", "8f", 0.2002, 0.4322, 0.9319]], "relaxed_in": "r²SCAN", "starting_structure": "a calculated one from the Alexandria database"}, "ground_state": {"method": "r²SCAN", "program": "dft", "energy_above_hull_meV_per_atom": 38, "magnetic_order": "none"}, "notes_on_the_results": {"notes": ["The remaining notes are on the crystal's structure and ground state.", "Another structure of this formula, one built by analogy with a form of YAlGeO₅, in space group Pbam, lies 25 meV per atom below the crystal.", "Without spin–orbit coupling, a wide gap in r²SCAN of an oxide of Bi is typically within about 10% of the measured edge of absorption."]}, "run_times": {"this_property": ["r²SCAN single point with band energies, 5 runs (16 atoms, 48 k-points): from 7 s (bands at 250 k-points) to 12 s (bands at 320 k-points) on 16 vCPUs (AMD EPYC), summing to 48 s.", "BoltzTraP2, band interpolation and Boltzmann transport (16 atoms, 4 bands, 590 irreducible k-points): 6 s on 4 vCPUs (AMD EPYC).", "Together these used 13 vCPU-minutes."]}}